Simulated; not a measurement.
{"formula": "RaPb2As2", "space_group": "R-3m", "property": "relaxed structure and formation energy", "method": {"name": "r²SCAN+rVV10", "program": "dft", "known_error": "On layered crystals in our tests, it missed measured formation enthalpies by 0.08 eV per atom and volumes by 1.9% on average."}, "notes": ["A learned potential took the relaxation's first steps, and DFT finished it. No distortion of lower symmetry was looked for, except any that an order of spins or orbitals brings, so the crystal may be unstable against one.", "The values with spin–orbit coupling rest on a further run, with no atom moved. All the others leave it out. In our tests on four compounds of Pb, formation energies lay 0.12 eV per atom below measured enthalpies on average without the coupling, and 0.03 below with it.", "The hull is built from a list of measured and predicted phases of these elements, in the same method. Most of those were relaxed by a learned potential and then loosely by DFT, which in a few left the potential's cell as it was.", "Without spin–orbit coupling, which lowers free atoms of Tl, Pb, Bi and Po, the cohesive energy is too high.", "The formation energy is relative to bcc Ra, fcc Pb and grey As.", "Our list of phases has no other structure of this formula, so none was compared.", "Nearly all the compounds of Ra from which the hull is built are copies of like elements' compounds, so a missing competing phase is likelier than usual.", "Radium has no stable isotope, so this crystal is radioactive.", "Its two gaps alone don't show whether spin–orbit coupling has inverted the bands.", "Without spin–orbit coupling, the gap in r²SCAN+rVV10 of a compound of Pb, Bi or Po can be far wider than the real one, as it is in PbTe and Bi₂Te₃."], "caution": "Some of these results are doubtful; see the notes after them.", "values": {"formation_energy_eV_per_atom": -0.633, "energy_above_hull_meV_per_atom": 0, "cohesive_energy_eV_per_atom": 3.43, "band_gap_eV": 0.07, "gap_is_direct": true, "least_direct_gap_eV": 0.07, "density_g_per_cm3": 8.04, "volume_Å3_per_atom": 32.66, "magnetic_order": "none", "formation_energy_with_spin_orbit_eV_per_atom": -0.595, "band_gap_with_spin_orbit_eV": 0.1, "least_direct_gap_with_spin_orbit_eV": 0.13, "dimensions_of_bonding": 2, "is_polar": false, "nearest_neighbours_Å": {"Pb–As": 2.89, "Ra–As": 3.35}, "neighbours": {"Ra": "6 As at 3.35 Å [RaAs₆ octahedron, angles 82 to 98°]", "Pb": "3 As at 2.89 Å and 3 Pb at 3.63 Å", "As": "3 Pb at 2.89 Å and 3 Ra at 3.35 Å"}, "lowest_mixture_of_other_formulas": [{"formula": "RaAs2", "space_group": "Pc", "share_of_atoms": 0.6, "formation_energy_eV_per_atom": -0.91, "structure_is_by_analogy": true}, {"formula": "Pb", "share_of_atoms": 0.4}], "energy_above_that_mixture_meV_per_atom": -87}, "structure": {"cell": {"a": 4.408, "c": 29.117}, "sites": [["Ra", "3a", 0, 0, 0], ["Pb", "6c", 0, 0, 0.2111], ["As", "6c", 0, 0, 0.4083]], "relaxed_in": "r²SCAN+rVV10", "before_relaxation": {"source": "a guess, made by putting other elements into another crystal's structure, with its cell estimated from like compounds, by learned potentials and a fit to DFT's volumes", "space_group": "R-3m", "cell": {"a": 4.438, "c": 29.559}, "sites": [["Ra", "3a", 0, 0, 0], ["Pb", "6c", 0, 0, 0.2114], ["As", "6c", 0, 0, 0.4109]]}}, "notes_on_the_results": {"notes": ["With a gap as narrow as this crystal's, r²SCAN+rVV10 can put the wrong valley lowest, as it does in Ge.", "Through its 6 As, Ra shares edges with 6 Ra and 6 Pb, and corners with 6 Pb. Through its 3 As, Pb shares edges with 3 Ra, and corners with 3 Ra and 6 Pb (Pb–As–Pb 99°).", "The strongest bonds, judged by their lengths, form layers, and the shortest contact between those is Pb–Pb at 3.63 Å.", "The relaxed crystal is itself among the listed phases, one built by analogy with a form of BaPb₂As₂.", "No moments survive from a start with parallel spins.", "The band gap is direct, at Γ."]}, "run_times": {"relaxation_and_ground_state": ["The learned potential PET-MAD, first guess at the structure, which DFT may not use (5 atoms): 13 s on 4 vCPUs (Intel Xeon).", "r²SCAN+rVV10 single point, 4 runs (5 atoms): from 13 s (200 k-points) to 52 s (50 k-points, spin-polarised) on 4 vCPUs, summing to 2.1 min.", "r²SCAN+rVV10 relaxation (5 atoms, 121 k-points, 8 steps): 2.1 min on 4 vCPUs (Intel Xeon).", "r²SCAN+rVV10 relaxation, 2 runs (5 atoms, 5 steps): 29 s (338 k-points) and 36 s (675 k-points) on 16 vCPUs (AMD EPYC).", "r²SCAN+rVV10 single point with band energies (5 atoms, 338 k-points, bands at 156 k-points): 11 s on 16 vCPUs (AMD EPYC).", "r²SCAN+rVV10 single point with band energies, 2 runs (5 atoms, 338 k-points, bands at 3 k-points): 18 to 28 s each on 4 vCPUs.", "r²SCAN+rVV10+SOC single point with band energies, 2 runs (5 atoms, 200 k-points): 16 s (bands at 9 k-points) and 41 s (with a search for the band edges over many further k-points) on 16 vCPUs (AMD EPYC).", "Together these used 56 vCPU-minutes."]}}